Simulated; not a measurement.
{"formula": "AgSO3F", "space_group": "P2_1", "property": "point defect", "of": {"defect": "Cd on Ag's site", "site": ["Ag", "2a", 0.2076, 0.5253, 0.2227]}, "method": {"name": "HSE06 supercell at one k-point, with the atoms held where r²SCAN left them after a search in PBEsol, and corrected for its size", "program": "VASP 6.6.1, with our DFT code for the band gap and the permittivities, and pydefect 0.10.1 for the correction", "known_error": "Twenty donors' levels were 0.13 eV from measured ones on average, but the eight deeper than 0.1 eV were 0.3 off and the worst 1.2."}, "notes": ["Only the nearest neighbours are listed, so longer bonds may be left out.", "The remaining notes are on the crystal's structure and ground state.", "r²SCAN puts Cu's and Ag's filled d levels too high, so such a compound's gap is typically 0.8 to 1.5 eV too narrow, and can close."], "caution": "Some of these results are doubtful; see the notes after them.", "values": {"host_band_gap_eV": 4.39, "stable_charges": [1, -1], "transition_levels": [{"charges": "+1/-1", "above_valence_band_eV": 3.52, "below_conduction_band_eV": 0.87}]}, "structure": {"cell": {"a": 5.402, "b": 8.205, "c": 7.57, "beta": 94.94}, "sites": [["Ag", "2a", 0.2074, 0, 0.1942], ["Ag", "2a", 0.2076, 0.5253, 0.2227], ["S", "2a", 0.2742, 0.2844, 0.6511], ["S", "2a", 0.3231, 0.7619, 0.8228], ["O", "2a", 0.0593, 0.2676, 0.7523], ["O", "2a", 0.2156, 0.6151, 0.8896], ["O", "2a", 0.2201, 0.9144, 0.8791], ["O", "2a", 0.2632, 0.4164, 0.5261], ["O", "2a", 0.4067, 0.2599, 0.1705], ["O", "2a", 0.488, 0.7646, 0.2457], ["F", "2a", 0.2396, 0.7582, 0.6177], ["F", "2a", 0.2587, 0.1233, 0.5315]], "relaxed_in": "r²SCAN", "starting_structure": "a calculated one from the Materials Project"}, "ground_state": {"method": "r²SCAN", "program": "our DFT code", "energy_above_hull_meV_per_atom": 0, "magnetic_order": "none"}, "notes_on_the_results": {"notes": ["Charges from +1 to −1 were calculated, in a supercell of 72 atoms whose images lie 9.7 Å apart. There, at one mean-value k-point, away from Γ, VASP relaxed 13 defect structures with PBEsol, and then, with r²SCAN, the best at each charge that the defect held. A relaxation stops, often at its first step in the second functional, once it is predicted to gain under 4 meV more in the first or 8 meV in the second, and that gain is counted. One that runs out of steps may have up to 50 meV left. The size correction (after Kumagai and Oba) uses a static permittivity of 5.6 to 6.3 by axis. Of two sites it is on the one that is lowest at a charge of +1, by 0.02 eV in PBEsol. Its other charges were started only there, and on another site its levels may differ.", "VASP then ran HSE06 on three of the defect's structures and on the perfect cell, with the atoms held. Those are the states that were stable in r²SCAN or might become so, and the hybrid hasn't tested any other charge. The valence-band top is the perfect cell's highest level, moved by r²SCAN's step from its k-point to the true top, and the gap of 4.4 eV is HSE06's by our DFT code.", "As the Fermi level rises through the gap, the defect's charge goes from +1 to −1. (+1/−1) lies 3.52 eV above the valence-band top and 0.87 eV below the conduction-band bottom. It takes more than one electron at once (negative U), and there the charge 0 lies 0.13 eV higher.", "Counting from the valence-band top, the study from r²SCAN's energies, in the same gap, has (+1/−1) at 3.34 eV.", "At a charge of +1, it has 6 O at 2.28 to 2.38 Å, where Ag had 6 O at 2.46 to 2.63 Å. At a charge of −1, it has 4 O at 2.62 to 2.80 Å and 1 Ag at 2.67 Å, where Ag had 6 O at 2.46 to 2.63 Å (of which 2 O are now 3.21 to 3.24 Å away), and lies 0.4 Å off the site, and one O atom has moved 1.2 Å away from the defect's site.", "At a charge of −1 at least one starting structure didn't settle, or rearranged the whole cell, and is left out.", "HSE06 often makes so wide a gap too narrow, by a few tenths of an eV or, in the widest, by over 2 eV, so levels may lie further from one edge or both than is given, and one just inside the true gap may be missed."]}, "run_times": {"this_property": ["Our DFT code, r²SCAN single point (24 atoms, 36 k-points): 24 s on 4 vCPUs (Intel Xeon 6975P-C).", "Our DFT code, HSE06 single point with band energies (24 atoms, 36 k-points, bands at 1 k-point): 2.5 min on 16 vCPUs (AMD EPYC).", "Our DFT code, r²SCAN single point with band energies (24 atoms, 60 k-points, bands at 4 k-points): 18 s on 4 vCPUs (AMD EPYC 9R45).", "Our DFT code, r²SCAN DFPT Γ-point phonons, permittivity and Born charges with their ground state (24 atoms, 36 k-points, further k-points of its own for the field's response): 7 s on one H100 GPU.", "pydefect, finite-size charge corrections, 14 runs: 2 to 3 s each on 4 vCPUs, summing to 32 s.", "Its runs, timed or not, include those on the perfect crystal, and the semilocal search for the defect's structures."]}}